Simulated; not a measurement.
{"material": "amorphous N₄₂W₄₁Si₁₇", "nominal_atomic_percent": {"N": 42.0, "Si": 17.0, "W": 41.0}, "how_its_cells_were_made": "The learned potential PET-MAD-S 1.6 cooled 6 melts of about 100 atoms (starting temperature 3200 to 3700 K) at 71 to 81 K/ps, with its pressure corrected to DFT's, to 45% of their starting temperature, and then to 300 K in a few ps. VASP, in r²SCAN at one k-point, without spin, then relaxed each glass's atoms and volume at 0 K. Springs keep nitrogen atoms from pairing while a cell is hot, so a real melt might lose that nitrogen as gas. So fast a quench leaves more disorder than a real glass has, and the composition may really crystallise or unmix. A quench can leave far fewer Si–N bonds than a sputtered film has.", "cell": "Number 5 of 6. One cell's values scatter about the glass's.", "atoms_in_the_cell": {"N": 42, "Si": 17, "W": 41}, "structure": {"method": "A learned potential's quench, relaxed in r²SCAN by VASP.", "cubic_cell_side_angstrom": 10.912, "positions_angstrom": {"N": [[7.39, 4.49, 2.17], [7.12, 9.68, 6.12], [10.91, 10.71, 5.69], [10.54, 4.57, 3.9], [6.24, 3.34, 10.25], [4.98, 5.95, 2.89], [8.55, 3.34, 0.02], [8.23, 4.01, 5.78], [7.05, 1.46, 1.9], [5.64, 4.71, 7.78], [0.02, 4.47, 9.73], [9.17, 7.63, 5.21], [3.68, 8.25, 3.72], [0.05, 7.18, 8.53], [7.74, 0.4, 10.2], [9.59, 5.99, 0.98], [10.83, 7.7, 2.9], [10.49, 3.69, 1.61], [4.84, 4.35, 4.93], [2.5, 5.8, 4.21], [3.78, 4.52, 10.06], [0.21, 1.26, 9.2], [4.51, 3.52, 1.82], [7.43, 7.21, 2.74], [9.44, 10.51, 8.1], [5.55, 6.88, 0.46], [8.63, 10.11, 3.5], [2.23, 5.17, 1.7], [9.68, 1.05, 0.91], [10.63, 2.61, 5.8], [10.78, 5.28, 6.65], [1.92, 2.99, 3.26], [10.69, 1.44, 3.37], [1.67, 2.51, 0.1], [2.18, 4.65, 7.77], [4.59, 7.96, 6.23], [8.46, 1.2, 5.31], [4.11, 1.19, 3.37], [6.87, 1.73, 7.54], [6.4, 9.68, 1.28], [6.15, 10.75, 3.99], [9.12, 2.54, 7.94]], "Si": [[2.54, 1.66, 7.19], [9.44, 8.56, 0.18], [10.8, 2.23, 7.56], [3.29, 10.65, 6.05], [1.15, 9.55, 5.23], [8.13, 2.38, 6.54], [10.17, 1.16, 4.96], [0.49, 4.32, 8.05], [4.98, 3.66, 9.11], [10.0, 4.22, 5.48], [0.16, 3.11, 3.11], [0.85, 0.39, 2.4], [4.19, 1.15, 10.53], [6.72, 5.72, 3.31], [6.95, 8.01, 9.05], [8.89, 4.45, 1.28], [7.65, 10.72, 4.77]], "W": [[10.74, 7.43, 6.49], [3.49, 4.3, 3.41], [2.95, 1.71, 1.72], [3.9, 3.86, 6.69], [4.64, 8.14, 1.98], [4.94, 1.35, 8.05], [2.87, 6.13, 9.0], [4.36, 6.52, 4.88], [0.65, 9.05, 1.33], [3.22, 9.83, 0.68], [1.95, 5.84, 6.13], [5.25, 9.46, 7.46], [7.38, 10.62, 8.14], [1.43, 8.62, 9.45], [5.21, 6.69, 7.63], [4.25, 5.54, 0.88], [4.45, 8.0, 9.88], [7.83, 2.21, 9.47], [1.68, 7.6, 3.85], [3.16, 10.48, 8.77], [2.93, 10.26, 3.43], [2.91, 1.95, 4.63], [6.48, 4.88, 5.88], [6.32, 3.06, 1.25], [8.32, 10.72, 1.48], [5.08, 9.37, 4.71], [5.8, 10.26, 10.2], [2.65, 8.22, 7.01], [0.49, 10.64, 7.7], [1.47, 0.55, 10.66], [5.37, 0.25, 2.13], [1.84, 4.41, 10.83], [0.34, 5.79, 2.22], [7.84, 7.85, 6.55], [10.38, 2.54, 10.74], [10.86, 6.46, 10.39], [9.87, 10.75, 10.1], [7.2, 8.01, 0.87], [2.31, 7.16, 0.82], [9.4, 8.48, 8.55], [9.0, 8.34, 2.9]]}}, "density": {"method": "The volume that VASP's r²SCAN gave after the learned potential's quench.", "known_error": "Against 31 measured amorphous metals it was 3% high on average, and its root-mean-square error in a change was 9%.", "g_per_cm3": 11.0}, "resistivity": {"method": "Calculated by the Kubo–Greenwood formula, in r²SCAN without spin, by our plane-wave PAW DFT code, at 500 eV on a shifted 3×3×3 mesh. The formula's delta function is broadened to a half-width of 0.1 eV at 1/e of its height. The conductivity is averaged over the axes. The structure is VASP's relaxed one, with no thermal motion, so the temperature enters only by the Fermi function. Spin–orbit coupling, localisation beyond the cell, and a real sample's impurities, voids and surfaces are left out.", "known_error": "Our check covered only alloys that are at least half metal, which this isn't. One paper's six films of Ta, W or Mo, with over half Si and N, came out at 0.4 to 1.1 of their measured values.", "cautions": ["Some of these results are doubtful; see the notes after them."], "at_300_k_microohm_cm": 638.0, "at_other_broadenings_microohm_cm": {"0.05 eV": 817.0, "0.2 eV": 507.0, "0.4 eV": 399.0}, "notes_on_the_results": {"cautions": ["In this cell, the program found no broadening at which the conductivity is level at 300 K.", "Halving or doubling the broadening changes it by over a fifth, so it isn't converged."]}}, "density_of_states": {"method": "Our sums over the same levels, in r²SCAN without spin, by our plane-wave PAW DFT code, each broadened by exp(−x²/s²) with s = 0.15 eV, and counting both spins.", "known_error": "It wasn't checked against measurements. A measured Sommerfeld coefficient is larger than the bare one, by the electrons' coupling to vibrations and spins.", "at_the_fermi_level_per_ev_and_atom": 0.28}, "run_times": ["r²SCAN ground state and Kubo–Greenwood sums in our DFT code (100 atoms): 120 s on 16 vCPUs (AMD EPYC)."]}